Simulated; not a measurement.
{"material": "AuZn₃ with Pd on 3 of 8 Au sites and Bi on 12 of 24 Zn sites", "family": "alloyed compounds of solder joints and wire bonds", "design": {"compound": "AuZn3", "pad_additive": "Pd", "pad_percent": 40, "solder_additive": "Bi", "solder_percent": 50}, "formula": "Au5Pd3Zn12Bi12", "started_from": "a measured structure of the plain compound (Zeitschrift für Metallkunde 49, 234, 1958; Crystallography Open Database 1510324)", "space_group_of_that_start": "Pm-3n", "method": "r²SCAN, at 0 K, with the cell and atoms relaxed and without spin–orbit coupling", "check_against_measurements": {"summary": "For plain compounds the change of volume passed its check against diffraction, where differences between two missed by 1.6 percentage points (root mean square, 106 crystals), or 2.1 for those of Fe and Co (19). So did an additive's effect on it in alloys without Fe or Co, missing by 0.8 in 10 series. The heat was compared with calorimetry on 52 crystals, and on 11 additions, whose effects it missed by 3.7 kJ for each mole of atoms, against a bar of 2.5, and the energy above rivals is unchecked.", "properties": {"change of volume": {"bar": "missed, with an error in an additive's effect of 1.01 percentage points in alloys with Fe or Co, the only ones that missed, against a bar of 1 and 1.7 for predicting no change", "least_change_taken_as_resolved": "2.2 percentage points"}, "heat of reaction": {"bar": "missed, with an error in a change of 11 kJ for each mole of atoms, against a bar of 8 and 27 for predicting no change", "least_change_taken_as_resolved": "11.1 kJ/mol of atoms"}}}, "warnings": "The compound is in the lowest of the ordered structures that were tried, which isn't always the one that is known, and it may form only when hot or under pressure. Most measured compounds of Cu, Ni, Fe and Co give out more heat than is calculated, so a positive heat needn't mean that one doesn't form. The rivals are the elements and a list of binary compounds, calculated in the same way, with no solid solutions or ternary compounds. Phonons aren't tested.", "volume_change_on_forming_from_the_solid_elements_percent": -2.06, "heat_of_formation_kJ_per_mole_of_atoms": -5.42, "energy_above_its_rivals_kJ_per_mole_of_atoms": 13.8, "rivals_lowest_mixture_by_shares_of_the_atoms": {"Bi": 0.375, "AuZn": 0.188, "AuZn3": 0.25, "PdZn": 0.188}, "largest_move_of_an_atom_on_relaxing_angstrom": 1.93, "largest_strain_of_the_cells_shape_percent": 29.1, "passes_the_test_of_stability": false, "test_of_stability": "On relaxing, no atom moves by over 0.6 Å and the cell's shape strains by at most 12%. The crystal also lies at most 5 kJ for each mole of atoms above its rivals, or, if the compound without additives already lies above its own rivals, at most 5 kJ more than that.", "volume_cubic_angstrom_per_atom": 22.89, "density_g_per_cm3": 10.42, "structure_before_relaxing": {"cell_angstrom": [[9.0155, 0.0, 0.0], [0.0, 9.0155, 0.0], [0.0, 0.0, 9.0155]], "symbols": ["Pd", "Pd", "Au", "Au", "Au", "Au", "Au", "Pd", "Bi", "Zn", "Zn", "Zn", "Zn", "Bi", "Zn", "Zn", "Bi", "Bi", "Bi", "Zn", "Bi", "Bi", "Zn", "Bi", "Zn", "Zn", "Bi", "Bi", "Zn", "Zn", "Bi", "Bi"], "fractional_positions": [[0.0, 0.0, 0.0], [0.5, 0.5, 0.5], [0.0, 0.75, 0.5], [0.0, 0.25, 0.5], [0.75, 0.5, 0.0], [0.25, 0.5, 0.0], [0.5, 0.0, 0.75], [0.5, 0.0, 0.25], [0.165, 0.0, 0.3], [0.835, 0.0, 0.7], [0.5, 0.665, 0.8], [0.5, 0.335, 0.2], [0.835, 0.0, 0.3], [0.165, 0.0, 0.7], [0.5, 0.335, 0.8], [0.5, 0.665, 0.2], [0.0, 0.7, 0.165], [0.0, 0.3, 0.835], [0.335, 0.2, 0.5], [0.665, 0.8, 0.5], [0.0, 0.7, 0.835], [0.0, 0.3, 0.165], [0.665, 0.2, 0.5], [0.335, 0.8, 0.5], [0.3, 0.835, 0.0], [0.7, 0.165, 0.0], [0.8, 0.5, 0.335], [0.2, 0.5, 0.665], [0.3, 0.165, 0.0], [0.7, 0.835, 0.0], [0.8, 0.5, 0.665], [0.2, 0.5, 0.335]]}, "structure_after_relaxing": {"cell_angstrom": [[11.3903, -0.0, 1.0263], [-0.0, 7.8627, -0.0], [0.7922, -0.0, 8.2501]], "symbols": ["Pd", "Pd", "Au", "Au", "Au", "Au", "Au", "Pd", "Bi", "Zn", "Zn", "Zn", "Zn", "Bi", "Zn", "Zn", "Bi", "Bi", "Bi", "Zn", "Bi", "Bi", "Zn", "Bi", "Zn", "Zn", "Bi", "Bi", "Zn", "Zn", "Bi", "Bi"], "fractional_positions": [[-0.12159, 0.0, -0.02993], [0.49545, 0.5, 0.52758], [-0.14961, 0.81259, 0.47532], [-0.14961, 0.18741, 0.47532], [0.66502, 0.5, -0.009], [0.40082, 0.5, 0.02806], [0.54758, -0.0, 0.78006], [0.53129, 0.0, 0.26376], [0.15919, -0.0, 0.21562], [0.7754, -0.0, 0.7277], [0.54457, 0.66723, 0.78007], [0.53584, 0.33439, 0.24074], [0.75969, 0.0, 0.26436], [0.27795, -0.0, 0.8465], [0.54457, 0.33277, 0.78007], [0.53584, 0.66561, 0.24074], [-0.019, 0.73622, 0.13], [0.02756, 0.2041, 0.72628], [0.32797, 0.22929, 0.46917], [0.60243, 0.82431, 0.502], [0.02756, 0.7959, 0.72628], [-0.019, 0.26378, 0.13], [0.60243, 0.17569, 0.502], [0.32797, 0.77071, 0.46917], [0.42435, 0.83387, 0.05194], [0.6802, 0.16847, 0.01149], [0.74355, 0.5, 0.35673], [0.27208, 0.5, 0.76473], [0.42435, 0.16613, 0.05194], [0.6802, 0.83153, 0.01149], [0.84353, 0.5, 0.7118], [0.20144, 0.5, 0.27807]]}, "additives_sites": "One ordered arrangement, the lowest that the learned potential PET-MAD found on relaxing candidates. It also gave the starting volume.", "run_times": ["search of arrangements with the learned potential PET-MAD (32 atoms): 507 s on 16 vCPUs (Intel Xeon).", "r²SCAN relaxation of the cell, 6 runs (32 atoms): 3,365 to 5,086 s each on 16 vCPUs (AMD EPYC, Intel Xeon).", "r²SCAN bands in the DFT code (32 atoms): 1,034 s on 16 vCPUs (Intel Xeon)."]}